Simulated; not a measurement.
{"formula": "CaCu2", "space_group": "C2/m", "property": "relaxed structure and formation energy", "method": {"name": "r²SCAN", "program": "dft", "known_error": "On alloys and other crystals with few anions or none in our tests, it missed measured formation enthalpies by 0.05 eV per atom and volumes by 1.5% on average. Its competing phases and elements may have used any of our builds. Put on one zero, their energies agreed within 0.13 meV per atom in nine of ten, but about one magnetic run in fifty ended in another state."}, "notes": ["A learned potential took the relaxation's first steps, and DFT finished it. No distortion of lower symmetry was looked for, except any that an order of spins or orbitals brings, so the crystal may be unstable against one.", "The hull is built from a list of measured and predicted phases of these elements, in the same method. Most of those were relaxed by a learned potential and then loosely by DFT, which in a few left the potential's cell as it was.", "In our tests the cohesive energies of 22 transition metals missed by 0.4 eV per atom on average, and a compound carries its elements' errors in proportion.", "The states at the Fermi level are averaged over about 0.1 eV.", "A label such as Cu1 counts that element's sites, in the structure's order.", "The formation energy is relative to fcc Ca and fcc Cu."], "values": {"formation_energy_eV_per_atom": -0.079, "energy_above_hull_meV_per_atom": 33, "cohesive_energy_eV_per_atom": 3.37, "band_gap_eV": 0.0, "states_at_fermi_level_per_eV_per_atom": 0.45, "unenhanced_sommerfeld_coefficient_mJ_per_K2_per_mol_of_atoms": 1.06, "density_g_per_cm3": 4.82, "volume_Å3_per_atom": 19.21, "magnetic_order": "none", "dimensions_of_bonding": 3, "is_polar": false, "nearest_neighbours_Å": {"Cu–Cu": 2.42, "Ca–Cu": 2.99}, "neighbours": {"Ca": "10 Cu at 2.99 to 3.22 Å and 2 Ca at 3.49 and 3.59 Å", "Cu1": "5 Cu (2 at 2.42, 2 at 2.46 and 1 at 2.50 Å) and 5 Ca at 2.99 to 3.22 Å", "Cu2": "4 Cu (2 at 2.46, 1 at 2.50 and 1 at 2.54 Å) and 5 Ca (2 at 2.99, 1 at 3.03 and 2 at 3.04 Å)"}, "lowest_mixture_of_other_formulas": [{"formula": "CaCu5", "space_group": "P6/mmm", "share_of_atoms": 0.5, "formation_energy_eV_per_atom": -0.115, "structure_is_from": "the Materials Project"}, {"formula": "CaCu", "space_group": "P2_1/m", "share_of_atoms": 0.5, "formation_energy_eV_per_atom": -0.108, "structure_is_from": "the Materials Project"}], "energy_above_that_mixture_meV_per_atom": 33}, "structure": {"cell": {"a": 10.407, "b": 4.124, "c": 5.674, "beta": 108.8}, "sites": [["Ca", "4i", 0.1072, 0, 0.3078], ["Cu", "4i", 0.2196, 0, 0.8838], ["Cu", "4i", 0.3979, 0, 0.3024]], "relaxed_in": "r²SCAN", "before_relaxation": {"source": "a calculated one from the Alexandria database", "space_group": "C2/m", "cell": {"a": 10.439, "b": 4.181, "c": 5.725, "beta": 108.58}, "sites": [["Ca", "4i", 0.1078, 0, 0.3076], ["Cu", "4i", 0.22, 0, 0.8805], ["Cu", "4i", 0.3993, 0, 0.3043]]}}, "notes_on_the_results": {"notes": ["Another structure of this formula, one built by analogy with a form of EuCu₂, in space group Imma, lies 11 meV per atom below the crystal. That structure has a formation energy of −0.090 eV per atom and 18.2 Å³ per atom, and is listed with 6 atoms in its primitive cell. On its own mesh of k-points, that structure's gap is zero in r²SCAN.", "No lower state came from starting with parallel spins."]}, "run_times": {"relaxation_and_ground_state": ["The learned potential PET-MAD, first guess at the structure, which DFT may not use (6 atoms): 13 s on 4 vCPUs (AMD EPYC).", "r²SCAN single point, 5 runs (6 atoms): from 11 s (288 k-points, light settings) to 28 s (288 k-points, spin-polarised, light settings) on 4 vCPUs (Intel Xeon), summing to 1.8 min.", "r²SCAN relaxation, 2 runs (6 atoms): 10 s (360 k-points, 5 steps) and 16 s (768 k-points, 4 steps) on 16 vCPUs (Intel Xeon).", "r²SCAN single point with band energies (6 atoms, 392 k-points, bands at 539 k-points): 7 s on 16 vCPUs (AMD EPYC).", "Together these used 17 vCPU-minutes."]}}